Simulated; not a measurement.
{"formula": "HgNb2O6", "space_group": "C2/m", "property": "band gap", "method": {"name": "HSE06, without phonons or spin–orbit coupling, but for the values that name the coupling", "program": "dft", "known_error": "In our tests on 25 oxides of early transition metals to which it gave 2 to 4 eV, HSE06 missed the measured gap, mostly an edge of absorption, by 0.4 eV on average, and was usually too wide."}, "notes": ["HSE06's band edges were sought on its k-mesh, at points where the ground state's bands lie at or near their edges, and where its own levels pointed to a narrower gap. So a place that symmetry doesn't fix is usually taken from those bands, and is only rough.", "The change that spin–orbit coupling makes to the gap is from HSE06 made self-consistent with it.", "Coordinates of k are in the reciprocal axes of the conventional cell."], "values": {"band_gap_eV": 3.62, "gap_type": "indirect", "valence_top_at": "zone-boundary point k = (1, 0, −0.5)", "conduction_bottom_at": "zone-boundary point k = (1, 0, 0)", "least_direct_gap_eV": 4.16, "least_direct_gap_at": "near k = (0.87, 0, −0.24)", "band_gap_with_spin_orbit_eV": 3.57, "least_direct_gap_with_spin_orbit_eV": 4.12}, "structure": {"cell": {"a": 10.091, "b": 3.851, "c": 6.837, "beta": 112.45}, "sites": [["Hg", "2a", 0, 0, 0], ["Nb", "4i", 0.1799, 0, 0.6352], ["O", "4i", 0.0125, 0, 0.6949], ["O", "4i", 0.3035, 0, 0.4346], ["O", "4i", 0.3227, 0, 0.8866]], "relaxed_in": "r²SCAN", "starting_structure": "a calculated one from the Alexandria database"}, "ground_state": {"method": "r²SCAN", "program": "dft", "energy_above_hull_meV_per_atom": 8, "band_gap_eV": 2.61, "band_gap_with_spin_orbit_eV": 2.56, "magnetic_order": "none"}, "run_times": {"this_property": ["HSE06 single point with band energies, 2 runs (9 atoms): 7 s (36 k-points, bands at 2 k-points) and 15 s (100 k-points, bands at 3 k-points) on 16 vCPUs (AMD EPYC).", "HSE06+SOC single point with band energies (9 atoms, 36 k-points, bands at 2 k-points): 36 s on 16 vCPUs (AMD EPYC).", "Together these used 15 vCPU-minutes."]}}